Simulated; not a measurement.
{"formula": "Ca4As2O", "space_group": "I4/mmm", "property": "electronic permittivity and Born charges", "method": {"name": "HSE06 perturbation theory, with the ions held, on the structure from r²SCAN", "program": "dft", "known_error": "In our tests of HSE06 on 19 crystals without moments, the electronic permittivity was typically 2% from the measured one, and at worst 35% too low."}, "notes": ["The indices and the reflectance, at normal incidence, hold well below the gap and above the vibrations, and the polarisability is by Clausius and Mossotti's relation. A single permittivity is a mean over directions, and the single index and the reflectance follow from the mean electronic permittivity. The principal indices are listed lowest first, and the birefringence is their spread.", "Tensors have x along a and y in the plane of a and b, and a Born tensor is that of the atom at its site's listed position, with a row for each direction of the field. An element's sites are numbered in the structure's order.", "The structure's stability wasn't tested in HSE06.", "The remaining notes are on the crystal's structure and ground state.", "The gap in r²SCAN is typically 20 to 30% too narrow, by our tests."], "values": {"electronic_permittivity": 6.69, "refractive_index": 2.59, "principal_refractive_indices": [2.532, 2.614, 2.614], "birefringence": 0.082, "reflectance_below_the_gap": 0.196, "electronic_polarisability_Å3_per_formula_unit": 24.7, "electronic_permittivity_tensor": [[6.83, 0, 0], [0, 6.83, 0], [0, 0, 6.41]], "born_charges_e": [{"site": "Ca1", "mean": 2.25, "tensor": [[2.62, 0, 0], [0, 1.94, 0], [0, 0, 2.18]]}, {"site": "Ca2", "mean": 2.31, "tensor": [[2.39, 0, 0], [0, 2.39, 0], [0, 0, 2.16]]}, {"site": "As", "mean": -3.01, "tensor": [[-3.03, 0, 0], [0, -3.03, 0], [0, 0, -2.98]]}, {"site": "O", "mean": -3.09, "tensor": [[-3.28, 0, 0], [0, -3.28, 0], [0, 0, -2.72]]}]}, "structure": {"cell": {"a": 4.535, "c": 15.385}, "sites": [["Ca", "4c", 0, 0.5, 0], ["Ca", "4e", 0, 0, 0.1713], ["As", "4e", 0, 0, 0.363], ["O", "2a", 0, 0, 0]], "relaxed_in": "r²SCAN", "starting_structure": "a calculated one from the Materials Project"}, "ground_state": {"method": "r²SCAN", "program": "dft", "energy_above_hull_meV_per_atom": 0, "magnetic_order": "none"}, "notes_on_the_results": {"notes": ["The field's k-mesh was a little too coarse. So the response is corrected by two thirds of the change that r²SCAN shows from that mesh to a converged one, since HSE06's electronic permittivity changed by about that share in our tests. Uncorrected, its mean is 6.64."]}, "run_times": {"this_property": ["HSE06 single point (7 atoms, 32 k-points): 18 s on 16 vCPUs (Intel Xeon).", "HSE06 DFPT permittivity and Born charges with their ground state, 2 runs (7 atoms): 2.1 min (32 k-points) and 16 min (147 k-points) on 16 vCPUs (AMD EPYC).", "r²SCAN DFPT permittivity and Born charges with their ground state (7 atoms, 147 k-points): 44 s on 16 vCPUs (AMD EPYC).", "r²SCAN DFPT permittivity and Born charges with their ground state (7 atoms, 100 k-points, 240-point k-mesh for the field's response in a reduced basis): 3.2 min on 4 vCPUs (AMD EPYC).", "Together these used 5.2 vCPU-hours."]}}